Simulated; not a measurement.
{"formula": "BaAl4S7", "space_group": "Pmn2_1", "property": "point defect", "of": {"defect": "interstitial H"}, "method": {"name": "r²SCAN supercell at one k-point, searched from several starting structures in PBEsol, corrected for its size, and set against HSE06's band edges", "program": "VASP 6.6.1, with our DFT code for the band edges and the permittivity, and pydefect 0.10.1 for the correction", "known_error": "Hydrogen's levels were 0.07 eV from measured ones on average in eight semiconductors, though in wide gaps it came out deep where a shallow state is also seen; formation energies were 0.5 eV off for Schottky and Frenkel pairs, nearly all in halides, and a like calculation of neutral oxygen vacancies was 0.8 eV off."}, "notes": ["Charges from +1 to −1 were calculated, in a supercell of 96 atoms whose images lie 12.5 Å apart. There, at one mean-value k-point, away from Γ, VASP relaxed eleven defect structures with PBEsol, and then, with r²SCAN, the best at each charge that the defect held. A relaxation stops, often at its first step in the second functional, once it is predicted to gain under 4 meV more in the first or 8 meV in the second, and that gain is counted. One that runs out of steps may have up to 50 meV left. The size correction (after Kumagai and Oba) uses a static permittivity of 11.4 to 14.5 by axis.", "Only its likeliest places were calculated, so a lower one may have been missed. Only the nearest neighbours are listed, so longer bonds may be left out. HSE06 often makes so wide a gap too narrow, by a few tenths of an eV or, in the widest, by over 2 eV, so levels may lie further from one edge or both than is given, and one just inside the true gap may be missed. The edges' error also passes into the formation energies of charged states, and of those with a shallow or localised carrier.", "The remaining notes are on the crystal's structure and ground state.", "The gap in r²SCAN is typically 20 to 30% too narrow, by our tests."], "caution": "Some of these results are doubtful; see the notes after them.", "structure": {"cell": {"a": 14.908, "b": 6.253, "c": 5.924}, "sites": [["Ba", "2a", 0, 0.1566, 0], ["Al", "4b", 0.1194, 0.6711, 0.4009], ["Al", "4b", 0.2479, 0.1848, 0.4179], ["S", "2a", 0, 0.856, 0.5152], ["S", "4b", 0.1168, 0.3283, 0.5058], ["S", "4b", 0.1193, 0.6939, 0.0232], ["S", "4b", 0.2511, 0.1672, 0.0286]], "relaxed_in": "r²SCAN", "starting_structure": "a measured one from the Crystallography Open Database"}, "values": {"host_band_gap_eV": 4.15, "stable_charges": [1, -1], "transition_levels": [{"charges": "+1/-1", "above_valence_band_eV": 2.35, "below_conduction_band_eV": 1.8}], "formation_energy_with_fermi_level_at_valence_band_top_eV": {"+1": -0.66, "-1": 4.05}, "formation_energy_with_fermi_level_in_mid_gap_eV": 1.42, "growth_for_these_energies": {"favours_the_defect": "most", "chemical_potentials_from_elements_at_0_K_eV": {"H": -0.71}, "in_equilibrium_with": ["H₂ gas at 1000 K and 1 bar"]}}, "ground_state": {"method": "r²SCAN", "program": "our DFT code", "energy_above_hull_meV_per_atom": 0, "magnetic_order": "none"}, "notes_on_the_results": {"notes": ["Aligned by the mean electrostatic potential, HSE06's valence-band top lies 0.46 eV below r²SCAN's, and its conduction-band bottom 0.11 eV above r²SCAN's, whose gap is 3.58 eV with the supercell's settings. Unless it is said below, a deep level stays put while those edges move, so its depth changes by that edge's shift.", "The level (+1/−1) takes more than one electron at once (negative U), and there the charge 0 lies 0.90 eV higher with its electron self-trapped (and its self-interaction taken out).", "At a charge of +1, it has 1 S at 1.35 Å. At a charge of −1, it has 2 Al at 1.68 to 1.79 Å.", "These further numbers aren't settled. The distortion that traps the electron costs 1.80 eV, so that its light would peak at 1.45 eV.", "With the Fermi level at the valence-band top, the formation energy is 2.60 eV at a charge of 0. By these runs that charge is never stable.", "H₂ is taken as no richer than at 1000 K and 1 bar, and all else is at 0 K. Steam and hydrogen's other gaseous compounds are counted only as solids at 0 K, so in a crystal that hydrogen reduces easily the true formation energy is higher. With the Fermi level less than 0.66 eV above the valence-band top, or less than 0.11 eV below the conduction-band bottom, its energy is below zero, so it would form until it had pushed the Fermi level back."]}, "run_times": {"this_property": ["Our DFT code, r²SCAN single point (24 atoms, 18 k-points): 18 s on 4 vCPUs (AMD EPYC).", "Our DFT code, HSE06 single point with band energies (24 atoms, 12 k-points, bands at 3 k-points): 92 s on 16 vCPUs (AMD EPYC).", "Our DFT code, r²SCAN single point with band energies (24 atoms, 36 k-points, bands at 4 k-points): 26 s on 4 vCPUs (AMD EPYC).", "Our DFT code, r²SCAN DFPT Γ-point phonons, permittivity and Born charges with their ground state (24 atoms, 18 k-points, further k-points of its own for the field's response): 72 s on 16 vCPUs (AMD EPYC).", "Our DFT code, r²SCAN DFPT Γ-point phonons with their ground state (24 atoms, 72 k-points): 2.1 min on 16 vCPUs (AMD EPYC).", "pydefect, finite-size charge corrections, 17 runs: 3 to 7 s each on 4 vCPUs (AMD EPYC), summing to 65 s.", "Its runs, timed or not, include those on the perfect crystal, and any on an element, but not those behind its hull of competing phases."]}}